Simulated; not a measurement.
{"formula": "Ru2TiGe", "space_group": "Fm-3m", "property": "vacancy", "of": {"defect": "Ti vacancy", "charge": 0}, "method": {"name": "r²SCAN supercell, relaxed in a fixed cell", "program": "dft", "known_error": "In 25 pure metals the vacancy's energy was 0.3 eV from the measured one on average and up to 1.1 eV off, and five vacancies other than O's in compounds with a gap were 0.2 to 1.1 eV too low; no alloy or metallic compound was checked, and of magnetic compounds only two oxides, whose O vacancies were 0.3 and 0.9 eV too high."}, "notes": ["Only the neutral defect was calculated, though in a crystal with a gap a charged one may cost less.", "The remaining notes are on the crystal's structure and ground state.", "In an intermetallic compound, boride, carbide or silicide of a transition metal, the gap in r²SCAN can be too wide as well as too narrow."], "structure": {"cell": {"a": 6.039}, "sites": [["Ru", "8c", 0.25, 0.25, 0.25], ["Ti", "4a", 0, 0, 0], ["Ge", "4b", 0.5, 0.5, 0.5]], "relaxed_in": "r²SCAN", "starting_structure": "a calculated one from the Materials Cloud three-dimensional crystals database, as copied in the data set Massive Atomic Diversity"}, "values": {"formation_energy_with_its_atom_put_in_its_element_eV": null, "element_as": null, "change_of_net_moment_muB": null}, "ground_state": {"method": "r²SCAN", "program": "dft", "energy_above_hull_meV_per_atom": 0, "magnetic_order": "none"}, "notes_on_the_results": {"notes": ["Its energy isn't settled. The electrons or holes that it frees crowd the bands of so small a supercell, which can make its energy far too high. In a supercell of 64 atoms that repeats every 10.5 Å, the calculation gave 1.86 eV for the vacancy, against ω-Ti (space group P6/mmm, lower in r²SCAN than its usual form). That is after 2.59 eV was taken off, by an estimate, for electrons or holes that crowd the bands. A lone vacancy's energy in this crystal may be very different, so nothing here counts as a value. A learned potential (PET-OMat) gave DFT its first guess."]}, "run_times": {"this_property": ["The learned potential PET-OMat, relaxations of a supercell with a vacancy (63 atoms, 1 defect position): 36 s on 16 vCPUs (Intel Xeon).", "r²SCAN relaxation in a fixed cell, 2 runs (3×3×3 k-mesh): 9 s (63 atoms, 4 steps) and 10 s (64 atoms, 5 steps) on 16 vCPUs (AMD EPYC).", "r²SCAN single point, 4 runs (63 atoms): from 13 s (3×3×3 k-mesh, spin-polarised) to 1.9 min (6×6×6 k-mesh) on 16 vCPUs, summing to 3.0 min.", "r²SCAN single point, 2 runs (4 atoms): 5 s (432 k-points) and 9 s (3,456 k-points) on 4 vCPUs (Intel Xeon).", "Together these used 63 vCPU-minutes.", "Its runs, timed or not, include those on the perfect crystal, but not any shared ones behind its element's energy."]}}